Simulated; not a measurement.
{"formula": "Zn2WMoO6", "space_group": "P2_1/c", "property": "refractive index and optical absorption", "method": {"name": "r²SCAN+U by independent particles, moved to HSE06's gap, without excitons, local fields, phonons or spin–orbit coupling", "program": "dft", "known_error": "We have no test on magnets, and in our tests on 54 other crystals with direct gaps over 1.2 eV, it missed the refractive index measured below the gap by 3% on average."}, "notes": ["In a magnet one shift for all transitions is crude, and those within an ion's own shell, which colour many such crystals, are missing. If p, d or f levels of W form a band edge, spin–orbit coupling mixes them, which can brighten a weak or forbidden transition, though not one that parity forbids, and can shrink the spread between polarisations.", "Spin–orbit coupling, which is left out, may change the gap and this spectrum.", "The onsets share the error of HSE06's gap. In our one test on a magnet of a 4d or 5d metal HSE06's gap was about 2 eV wider than the measured one, and in 44 magnetic insulators of 3d metals it missed by 0.7 eV on average.", "Coordinates of k are in the reciprocal axes of the conventional cell.", "The remaining notes are on the crystal's structure and ground state.", "The gap in r²SCAN+U may be too narrow, but a U on Mo or W can also open a gap in a crystal that is really a metal.", "The magnetic orders were compared without spin–orbit coupling, which is strong on W, and can change which is lowest.", "r²SCAN+U can choose the wrong magnetic order, or give one to a crystal that really has none."], "caution": "Some of these results are doubtful; see the notes after them.", "values": {"refractive_index_at_long_wavelengths": 2.46, "electronic_permittivity": 6.03, "refractive_index_at_589_nm": 2.89, "refractive_index_at_589_nm_by_polarisation": {"nearly perpendicular to the ab plane": 2.41, "at 7° from a": 3.08, "along b": 3.12}, "birefringence_at_long_wavelengths": 0.246, "birefringence_at_589_nm": 0.708, "abbe_number": null, "onset_of_direct_absorption_at_1_per_μm_eV": 1.83, "onset_above_band_gap_eV": 0.51, "onset_of_direct_absorption_at_10_per_μm_eV": 2.23, "direct_absorption_at_589_nm_per_μm": 5.2, "efficiency_of_an_ideal_solar_cell_0.5_μm_thick_by_direct_absorption_percent": 20.5}, "structure": {"cell": {"a": 5.278, "b": 5.291, "c": 9.305, "beta": 123.53}, "sites": [["Zn", "4e", 0.2681, 0.0217, 0.7511], ["W", "2a", 0, 0, 0], ["Mo", "2d", 0.5, 0, 0.5], ["O", "4e", 0.0818, 0.1784, 0.424], ["O", "4e", 0.2581, 0.6581, 0.4397], ["O", "4e", 0.3588, 0.1057, 0.2403]], "relaxed_in": "r²SCAN+U (U = 3 eV on W and 2.7 eV on Mo)", "starting_structure": "a calculated one from the Alexandria database"}, "ground_state": {"method": "r²SCAN+U", "program": "dft", "energy_above_hull_meV_per_atom": 83, "magnetic_order": "ferromagnetic"}, "notes_on_the_results": {"notes": ["Every transition is moved down by 0.06 eV, which makes the least direct gap 1.31 eV, as in HSE06. That is also its band gap.", "The transition across r²SCAN+U's least direct gap, at the zone-boundary point k = (0.5, 0, 0), is forbidden or nearly so: its Kane energy 2|p|²/m is under 0.01 eV. The first transition at that point whose mean Kane energy is 1 eV or more lies 2.76 eV higher.", "Direct absorption that is under 1 per μm, but can still matter in a thick piece, begins at the least direct gap of 1.31 eV.", "Some polarisation reaches 1 per μm at 1.74 eV, and at 1.92 eV all of them do, a spread of 0.18 eV. The first polarisation lies at 3° from c and the last nearly perpendicular to the bc plane, 86° apart.", "Up to 8 eV, the mean ε₂, smoothed by 0.1 eV, has peaks of 3.8 at 2.4 eV, 6.5 at 4.7 eV and 4.7 at 6.7 eV.", "Light of 589 nm lies above the direct gap, so the index there is the real part of a complex one, which we haven't tested and which can change fast with the wavelength. The mean index doesn't rise from 656 nm to 486, where it is 2.80 and 2.46, so it has no Abbe number.", "Sunlight (AM1.5G) offers 35.5 mA/cm² above the band gap of 1.31 eV, of which a film 500 nm thick on a mirror, with no reflection at its front, absorbs 22.2. With only the radiative loss of a perfect absorber with that gap, a film's efficiency would be 20.5%.", "HSE06 can hold up moments and open a false gap in a compound of a 4d or 5d metal that is really a metal, as many ruthenates and molybdates are."]}, "run_times": {"this_property": ["HSE06 single point with band energies, 2 runs (20 atoms, 36 k-points, bands at 7 k-points, spin-polarised): 52 to 56 s each on 16 vCPUs (AMD EPYC).", "PBEsol+U single point, 2 runs (20 atoms, 12 k-points, spin-polarised): 8 to 10 s each on 4 vCPUs (AMD EPYC).", "PBEsol+U search for the lowest filling of the orbitals (20 atoms, 12 k-points, spin-polarised, light settings): 1.7 min on 4 vCPUs (AMD EPYC).", "r²SCAN+U single point with independent-particle optics (20 atoms, 200 k-points, 100-point k-mesh for the optics, 164 bands, k·p interpolation between the k-points, spin-polarised): 50 s on 16 vCPUs (AMD EPYC).", "r²SCAN+U single point with independent-particle optics (20 atoms, 200 k-points, 1 k-point for the optics, 45 empty bands, spin-polarised): 52 s on 16 vCPUs (AMD EPYC).", "Together these used 64 vCPU-minutes."]}}